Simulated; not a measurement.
{"formula": "ScMgNiCu", "space_group": "F-43m", "property": "orbital make-up of the electronic states", "method": {"name": "r²SCAN, with Löwdin's projections of the states", "program": "our DFT code", "known_error": "In our tests on 61 crystals, our DFT code and VASP agreed within 0.05 eV on a centre and 1 point on a share nine times in ten, but another choice of orbitals often changes a share by 10 to 60% of itself, and typically moves a centre by 0.1 eV, or by 0.3 for an early metal's d and 0.7 for a metal's p."}, "notes": ["Our DFT code projects the states on free atoms' orbitals, made orthogonal by Löwdin's method, and our own script averages over energy, so counts and shares are approximate.", "A shell's centre is the mean energy of the middle 80% of its filled states, over all its element's atoms, and its marks are the means around their 10% and 90% points. Its count includes its share of the bonds, so a formally empty shell has one too.", "Energies are from the Fermi level, and states are counted down to −12 eV, or −17 for Sc 3d. A shell may have gaps between its marks, so its centre is a mean and needn't be a level. Weight in a distant band can pull a mark far out, and the centre too.", "Densities of states are of both spins, and are converged to about 5%, except beside narrow peaks and in dips. Those at the Fermi level are averaged over about 0.1 eV, so beside a steep edge they take in its tail.", "The rest of the states lies in shells that aren't named, such as most elements' outer s, or in no orbital, as between the atoms. Most metals' empty p shells aren't projected on, so their neighbours' counts and shares take in part of that weight.", "The d shell of Sc is wide enough to take in part of the neighbours' states, so its weight in the filled states and at the Fermi level can be too high."], "values": {"filled_shells": {"Sc 3d": {"electrons_per_atom": 2.1, "centre_eV": -2.0, "lower_mark_eV": -4.0, "upper_mark_eV": -0.2}, "Ni 3d": {"electrons_per_atom": 9.0, "centre_eV": -1.71, "lower_mark_eV": -2.5, "upper_mark_eV": -1.1}, "Cu 3d": {"electrons_per_atom": 9.7, "centre_eV": -3.36, "lower_mark_eV": -3.8, "upper_mark_eV": -2.6}}, "states_at_the_fermi_level_per_eV_per_atom": 0.62, "mean_states_per_eV_per_atom_in_ranges_from_the_fermi_level": {"−1.5 to 0 eV": 0.67, "−0.3 to 0 eV": 0.71, "0 to 0.3 eV": 0.58, "0 to 1.5 eV": 0.47}, "shares_at_the_fermi_level_percent": {"Sc 3d": 39, "Ni 3d": 20, "Cu 3d": 4, "the rest": 37}, "states_at_the_fermi_level_per_eV_per_atom_of_its_element": {"Sc 3d": 0.97, "Ni 3d": 0.49, "Cu 3d": 0.094}}, "structure": {"cell": {"a": 6.258}, "sites": [["Sc", "4a", 0, 0, 0], ["Mg", "4b", 0.5, 0.5, 0.5], ["Ni", "4c", 0.25, 0.25, 0.25], ["Cu", "4d", 0.75, 0.75, 0.75]], "relaxed_in": "r²SCAN", "starting_structure": "a calculated one from the Alexandria database"}, "ground_state": {"method": "r²SCAN", "program": "our DFT code", "energy_above_hull_meV_per_atom": 60, "magnetic_order": "none"}, "notes_on_the_results": {"notes": ["Within 1.5 eV of the Fermi level the density of states, per eV and atom and averaged over about 0.1 eV, is highest (2.12) at the lower end of that range. Within 1.5 eV of the Fermi level it is lowest (0.24) at +1.20 eV."]}, "run_times": {"this_property": ["Our DFT code, r²SCAN single point with density of states (4 atoms, 10×10×10 k-mesh, 18×18×18 k-mesh for the density of states): 21 s on 4 vCPUs (AMD EPYC)."]}}